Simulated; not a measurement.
{"material": "amorphous Sc₀.₆Al₀.₄O₀.₉₁N₀.₃₉ on 4H-SiC", "family": "amorphous insulators on GaN and silicon carbide", "design": {"channel": "4H-SiC", "host": "Sc", "guest": "Al", "share": 0.4, "nitrogen": 0.3}, "what": "one periodic stack of amorphous Sc₀.₆Al₀.₄O₀.₉₁N₀.₃₉ and 4H-SiC(0001), with two interfaces", "formula": "Al19Sc29C120H24N22O51Si120", "method": "Quenched from the melt with the learned potential PET-MAD, and partly relaxed in r²SCAN with the channel's inner planes held. The barriers use this stack's line-up, HSE06 edges for the channel, and dielectric-dependent PBE0 edges for the vibrating glass. The channel is two mirrored halves, whose backs are capped with hydrogen and face each other across a gap.", "check_against_measurements": {"summary": "Barriers for holes were compared with 18 photoemission values from three groups, mostly of simple oxides on GaN. A change of insulator within one group's values was 0.63 eV off, against 1.03 eV for predicting no change, but among the metal oxides alone it was hardly better than predicting no change. Barriers for electrons failed the same check (1.6 eV off, no better than no change), and oxynitrides, the interface's own dipole and the other properties are unchecked.", "properties": {"barrier for holes": {"bar": "missed, with an error in a change of 0.63 eV, where 0.5 was allowed and predicting no change gives 1.03", "least_change_taken_as_resolved": "0.65 eV"}}, "failed": {"barrier for electrons": "an error in a change of 1.63 eV, against a bar of 0.50 and 1.60 for predicting no change"}}, "known_limit": "Against 12 measured cases on GaN and SiC, ten of this method's conduction edges were within about 0.8 eV, as often high as low. MgO's was about 3 eV too low, and that of an oxide of Al and Ti 1.5 eV too high. So a change in the barrier for electrons between insulators was no better than predicting none.", "caveats": ["By our own rule, a cell is partly crystallised if its cations' strongest Bragg peak is over half a perfect crystal's. Glassy ones have 0.15 to 0.4 of it, and some lie between.", "The hybrid's gaps of these glasses can miss those of real films by about 2 eV either way. Silica's is 9.9 eV against a measured 8.9 (Afanas'ev and Stesmans, 2000), and MgO's barriers on GaN are 2.3 eV for holes and 0.1 for electrons, against a measured 1.2 and 2.8 (Supardan and colleagues, 2019)."], "quench_ps": 13.8, "partly_crystallised": false, "strongest_bragg_peak_of_the_cations": 0.215, "barriers_ev": {"electrons": 0.463, "holes": 1.098}, "r2scan_gap_at_one_k_point_ev": 2.08, "largest_force_left_ev_angstrom": 0.141, "structure_from_learned_potential": {"lattice_angstrom": [[9.228, 5.328, 0.0], [-9.228, 5.328, 0.0], [0.0, 0.0, 45.092]], "sites_fractional": [["Si", 0.0053, 0.5041, 0.6087], ["Si", 0.1706, 0.8352, 0.6075], ["Si", 0.9975, 0.9971, 0.6069], ["Si", 0.1676, 0.3367, 0.6078], ["Si", 0.3326, 0.6693, 0.6071], ["Si", 0.3324, 0.1684, 0.6087], ["Si", 0.4992, 0.5055, 0.6075], ["Si", 0.6674, 0.8375, 0.6058], ["Si", 0.5016, 0.0071, 0.6074], ["Si", 0.6676, 0.3419, 0.6077], ["Si", 0.8314, 0.6682, 0.607], ["Si", 0.8365, 0.1695, 0.6093], ["C", 0.1679, 0.6688, 0.5933], ["C", 0.3342, 0.0042, 0.5937], ["C", 0.1658, 0.1675, 0.5946], ["C", 0.3328, 0.503, 0.5933], ["C", 0.4998, 0.8376, 0.5938], ["C", 0.4989, 0.3364, 0.5944], ["C", 0.6667, 0.6703, 0.5928], ["C", 0.8337, 0.0033, 0.5933], ["C", 0.6703, 0.1736, 0.5948], ["C", 0.8365, 0.5033, 0.5943], ["C", 0.0015, 0.833, 0.5938], ["C", 0.0004, 0.3355, 0.5944], ["Si", 0.1666, 0.6666, 0.5517], ["Si", 0.3334, 0.0009, 0.5519], ["Si", 0.1666, 0.1668, 0.5522], ["Si", 0.3331, 0.5004, 0.5518], ["Si", 0.4996, 0.8339, 0.5517], ["Si", 0.4995, 0.3335, 0.5522], ["Si", 0.6666, 0.6672, 0.5515], ["Si", 0.8334, 0.0008, 0.5516], ["Si", 0.6677, 0.1683, 0.5523], ["Si", 0.8341, 0.5003, 0.5521], ["Si", 0.0003, 0.8331, 0.5519], ["Si", 0.9998, 0.3336, 0.5523], ["C", 0.1667, 0.5, 0.5381], ["C", 0.3333, 0.8333, 0.5381], ["C", 0.1667, 1.0, 0.5381], ["C", 0.3333, 0.3333, 0.5381], ["C", 0.5, 0.6667, 0.5381], ["C", 0.5, 0.1667, 0.5381], ["C", 0.6667, 0.5, 0.5381], ["C", 0.8333, 0.8333, 0.5381], ["C", 0.6667, 1.0, 0.5381], ["C", 0.8333, 0.3333, 0.5381], ["C", 0.0, 0.6667, 0.5381], ["C", 0.0, 0.1667, 0.5381], ["Si", 0.1667, 0.5, 0.4961], ["Si", 0.3333, 0.8333, 0.4961], ["Si", 0.1667, 1.0, 0.4961], ["Si", 0.3333, 0.3333, 0.4961], ["Si", 0.5, 0.6667, 0.4961], ["Si", 0.5, 0.1667, 0.4961], ["Si", 0.6667, 0.5, 0.4961], ["Si", 0.8333, 0.8333, 0.4961], ["Si", 0.6667, 1.0, 0.4961], ["Si", 0.8333, 0.3333, 0.4961], ["Si", 0.0, 0.6667, 0.4961], ["Si", 0.0, 0.1667, 0.4961], ["C", 0.1667, 0.6667, 0.4821], ["C", 0.3333, 0.0, 0.4821], ["C", 0.1667, 0.1667, 0.4821], ["C", 0.3333, 0.5, 0.4821], ["C", 0.5, 0.8333, 0.4821], ["C", 0.5, 0.3333, 0.4821], ["C", 0.6667, 0.6667, 0.4821], ["C", 0.8333, 0.0, 0.4821], ["C", 0.6667, 0.1667, 0.4821], ["C", 0.8333, 0.5, 0.4821], ["C", 0.0, 0.8333, 0.4821], ["C", 0.0, 0.3333, 0.4821], ["Si", 0.1667, 0.6667, 0.4402], ["Si", 0.3333, 0.0, 0.4402], ["Si", 0.1667, 0.1667, 0.4402], ["Si", 0.3333, 0.5, 0.4402], ["Si", 0.5, 0.8333, 0.4402], ["Si", 0.5, 0.3333, 0.4402], ["Si", 0.6667, 0.6667, 0.4402], ["Si", 0.8333, 0.0, 0.4402], ["Si", 0.6667, 0.1667, 0.4402], ["Si", 0.8333, 0.5, 0.4402], ["Si", 0.0, 0.8333, 0.4402], ["Si", 0.0, 0.3333, 0.4402], ["C", 1.0, 0.5, 0.4264], ["C", 0.1667, 0.8333, 0.4264], ["C", 0.0, 0.0, 0.4264], ["C", 0.1667, 0.3333, 0.4264], ["C", 0.3333, 0.6667, 0.4264], ["C", 0.3333, 0.1667, 0.4264], ["C", 0.5, 0.5, 0.4264], ["C", 0.6667, 0.8333, 0.4264], ["C", 0.5, 1.0, 0.4264], ["C", 0.6667, 0.3333, 0.4264], ["C", 0.8333, 0.6667, 0.4264], ["C", 0.8333, 0.1667, 0.4264], ["Si", 1.0, 0.5, 0.3844], ["Si", 0.1667, 0.8333, 0.3844], ["Si", 0.0, 0.0, 0.3844], ["Si", 0.1667, 0.3333, 0.3844], ["Si", 0.3333, 0.6667, 0.3844], ["Si", 0.3333, 0.1667, 0.3844], ["Si", 0.5, 0.5, 0.3844], ["Si", 0.6667, 0.8333, 0.3844], ["Si", 0.5, 1.0, 0.3844], ["Si", 0.6667, 0.3333, 0.3844], ["Si", 0.8333, 0.6667, 0.3844], ["Si", 0.8333, 0.1667, 0.3844], ["C", 0.1667, 0.6667, 0.3704], ["C", 0.3333, 0.0, 0.3704], ["C", 0.1667, 0.1667, 0.3704], ["C", 0.3333, 0.5, 0.3704], ["C", 0.5, 0.8333, 0.3704], ["C", 0.5, 0.3333, 0.3704], ["C", 0.6667, 0.6667, 0.3704], ["C", 0.8333, 0.0, 0.3704], ["C", 0.6667, 0.1667, 0.3704], ["C", 0.8333, 0.5, 0.3704], ["C", 0.0, 0.8333, 0.3704], ["C", 0.0, 0.3333, 0.3704], ["H", 0.1667, 0.6667, 0.3467], ["H", 0.3333, 0.0, 0.3467], ["H", 0.1667, 0.1667, 0.3467], ["H", 0.3333, 0.5, 0.3467], ["H", 0.5, 0.8333, 0.3467], ["H", 0.5, 0.3333, 0.3467], ["H", 0.6667, 0.6667, 0.3467], ["H", 0.8333, 0.0, 0.3467], ["H", 0.6667, 0.1667, 0.3467], ["H", 0.8333, 0.5, 0.3467], ["H", 0.0, 0.8333, 0.3467], ["H", 0.0, 0.3333, 0.3467], ["Si", 0.9999, 0.4991, 0.9998], ["Si", 0.1645, 0.8321, 0.0], ["Si", 0.9951, 0.9988, 0.9991], ["Si", 0.1674, 0.3334, 0.9992], ["Si", 0.3346, 0.6693, 0.998], ["Si", 0.3329, 0.1689, 0.0006], ["Si", 0.4925, 0.4984, 0.9965], ["Si", 0.6686, 0.841, 0.9975], ["Si", 0.4991, 0.0011, 0.0], ["Si", 0.6628, 0.3303, 0.9983], ["Si", 0.8323, 0.6661, 0.001], ["Si", 0.8336, 0.1684, 0.0012], ["C", 0.1666, 0.6657, 0.0132], ["C", 0.3318, 0.0006, 0.0139], ["C", 0.1649, 0.1666, 0.0132], ["C", 0.3314, 0.5013, 0.0126], ["C", 0.4999, 0.834, 0.0131], ["C", 0.4987, 0.3361, 0.0134], ["C", 0.6633, 0.6678, 0.0116], ["C", 0.8318, 0.0017, 0.0143], ["C", 0.6665, 0.1673, 0.0142], ["C", 0.8322, 0.4983, 0.013], ["C", 0.9981, 0.8327, 0.0143], ["C", 0.0014, 0.3343, 0.0136], ["Si", 0.1669, 0.6665, 0.0555], ["Si", 0.3332, 0.0003, 0.0558], ["Si", 0.1664, 0.1668, 0.0555], ["Si", 0.3334, 0.5004, 0.0551], ["Si", 0.5003, 0.8333, 0.0553], ["Si", 0.4999, 0.3343, 0.0553], ["Si", 0.6655, 0.6669, 0.0548], ["Si", 0.8326, 0.9997, 0.0558], ["Si", 0.6664, 0.1667, 0.0558], ["Si", 0.833, 0.4996, 0.0555], ["Si", 0.9997, 0.8333, 0.0559], ["Si", 0.0005, 0.3336, 0.0559], ["C", 0.1667, 0.5, 0.0697], ["C", 0.3333, 0.8333, 0.0697], ["C", 0.1667, 1.0, 0.0697], ["C", 0.3333, 0.3333, 0.0697], ["C", 0.5, 0.6667, 0.0697], ["C", 0.5, 0.1667, 0.0697], ["C", 0.6667, 0.5, 0.0697], ["C", 0.8333, 0.8333, 0.0697], ["C", 0.6667, 1.0, 0.0697], ["C", 0.8333, 0.3333, 0.0697], ["C", 0.0, 0.6667, 0.0697], ["C", 0.0, 0.1667, 0.0697], ["Si", 0.1667, 0.5, 0.1117], ["Si", 0.3333, 0.8333, 0.1117], ["Si", 0.1667, 1.0, 0.1117], ["Si", 0.3333, 0.3333, 0.1117], ["Si", 0.5, 0.6667, 0.1117], ["Si", 0.5, 0.1667, 0.1117], ["Si", 0.6667, 0.5, 0.1117], ["Si", 0.8333, 0.8333, 0.1117], ["Si", 0.6667, 1.0, 0.1117], ["Si", 0.8333, 0.3333, 0.1117], ["Si", 0.0, 0.6667, 0.1117], ["Si", 0.0, 0.1667, 0.1117], ["C", 0.1667, 0.6667, 0.1257], ["C", 0.3333, 0.0, 0.1257], ["C", 0.1667, 0.1667, 0.1257], ["C", 0.3333, 0.5, 0.1257], ["C", 0.5, 0.8333, 0.1257], ["C", 0.5, 0.3333, 0.1257], ["C", 0.6667, 0.6667, 0.1257], ["C", 0.8333, 0.0, 0.1257], ["C", 0.6667, 0.1667, 0.1257], ["C", 0.8333, 0.5, 0.1257], ["C", 0.0, 0.8333, 0.1257], ["C", 0.0, 0.3333, 0.1257], ["Si", 0.1667, 0.6667, 0.1675], ["Si", 0.3333, 0.0, 0.1675], ["Si", 0.1667, 0.1667, 0.1675], ["Si", 0.3333, 0.5, 0.1675], ["Si", 0.5, 0.8333, 0.1675], ["Si", 0.5, 0.3333, 0.1675], ["Si", 0.6667, 0.6667, 0.1675], ["Si", 0.8333, 0.0, 0.1675], ["Si", 0.6667, 0.1667, 0.1675], ["Si", 0.8333, 0.5, 0.1675], ["Si", 0.0, 0.8333, 0.1675], ["Si", 0.0, 0.3333, 0.1675], ["C", 1.0, 0.5, 0.1814], ["C", 0.1667, 0.8333, 0.1814], ["C", 0.0, 0.0, 0.1814], ["C", 0.1667, 0.3333, 0.1814], ["C", 0.3333, 0.6667, 0.1814], ["C", 0.3333, 0.1667, 0.1814], ["C", 0.5, 0.5, 0.1814], ["C", 0.6667, 0.8333, 0.1814], ["C", 0.5, 1.0, 0.1814], ["C", 0.6667, 0.3333, 0.1814], ["C", 0.8333, 0.6667, 0.1814], ["C", 0.8333, 0.1667, 0.1814], ["Si", 1.0, 0.5, 0.2234], ["Si", 0.1667, 0.8333, 0.2234], ["Si", 0.0, 0.0, 0.2234], ["Si", 0.1667, 0.3333, 0.2234], ["Si", 0.3333, 0.6667, 0.2234], ["Si", 0.3333, 0.1667, 0.2234], ["Si", 0.5, 0.5, 0.2234], ["Si", 0.6667, 0.8333, 0.2234], ["Si", 0.5, 1.0, 0.2234], ["Si", 0.6667, 0.3333, 0.2234], ["Si", 0.8333, 0.6667, 0.2234], ["Si", 0.8333, 0.1667, 0.2234], ["C", 0.1667, 0.6667, 0.2373], ["C", 0.3333, 0.0, 0.2373], ["C", 0.1667, 0.1667, 0.2373], ["C", 0.3333, 0.5, 0.2373], ["C", 0.5, 0.8333, 0.2373], ["C", 0.5, 0.3333, 0.2373], ["C", 0.6667, 0.6667, 0.2373], ["C", 0.8333, 0.0, 0.2373], ["C", 0.6667, 0.1667, 0.2373], ["C", 0.8333, 0.5, 0.2373], ["C", 0.0, 0.8333, 0.2373], ["C", 0.0, 0.3333, 0.2373], ["H", 0.1667, 0.6667, 0.2611], ["H", 0.3333, 0.0, 0.2611], ["H", 0.1667, 0.1667, 0.2611], ["H", 0.3333, 0.5, 0.2611], ["H", 0.5, 0.8333, 0.2611], ["H", 0.5, 0.3333, 0.2611], ["H", 0.6667, 0.6667, 0.2611], ["H", 0.8333, 0.0, 0.2611], ["H", 0.6667, 0.1667, 0.2611], ["H", 0.8333, 0.5, 0.2611], ["H", 0.0, 0.8333, 0.2611], ["H", 0.0, 0.3333, 0.2611], ["Sc", 0.9277, 0.8009, 0.6775], ["N", 0.5857, 0.0654, 0.8497], ["N", 0.1629, 0.8248, 0.9619], ["O", 0.7757, 0.4764, 0.7515], ["Sc", 0.426, 0.7776, 0.7247], ["O", 0.0717, 0.1333, 0.812], ["O", 0.3665, 0.8847, 0.8009], ["O", 0.8419, 0.1789, 0.9634], ["O", 0.769, 0.95, 0.8735], ["O", 0.9043, 0.4601, 0.8708], ["Sc", 0.644, 0.4804, 0.9394], ["Al", 0.409, 0.9238, 0.8388], ["N", 0.038, 0.3402, 0.9064], ["N", 0.9923, 0.8352, 0.9126], ["Sc", 0.1529, 0.9958, 0.9422], ["N", 0.8755, 0.9486, 0.6975], ["Al", 0.3722, 0.0025, 0.7733], ["O", 0.1736, 0.3415, 0.644], ["Al", 0.1674, 0.6657, 0.6695], ["N", 0.5047, 0.0091, 0.9619], ["O", 0.1858, 0.8313, 0.6434], ["O", 0.8862, 0.2129, 0.8346], ["O", 0.2354, 0.3269, 0.774], ["Al", 0.3989, 0.4924, 0.7807], ["O", 0.233, 0.0349, 0.7833], ["Al", 0.488, 0.1606, 0.945], ["O", 0.6676, 0.3594, 0.6451], ["O", 0.5308, 0.1149, 0.699], ["O", 0.8007, 0.1568, 0.7704], ["O", 0.3351, 0.168, 0.963], ["Sc", 0.5872, 0.5768, 0.725], ["O", 0.5222, 0.6954, 0.6971], ["Al", 0.6169, 0.9702, 0.8831], ["O", 0.308, 0.8151, 0.6918], ["Sc", 0.8283, 0.7941, 0.8814], ["Sc", 0.1766, 0.4318, 0.7371], ["O", 0.158, 0.3321, 0.9619], ["O", 0.0404, 0.7049, 0.6894], ["N", 0.1771, 0.478, 0.8394], ["Sc", 0.7103, 0.1694, 0.8112], ["O", 0.0174, 0.0525, 0.7514], ["N", 0.5013, 0.5186, 0.6454], ["N", 0.1227, 0.5241, 0.7032], ["Al", 0.0029, 0.3299, 0.9458], ["O", 0.725, 0.3684, 0.8104], ["O", 0.3395, 0.6743, 0.6442], ["Sc", 0.8531, 0.2575, 0.8819], ["N", 0.6888, 0.674, 0.914], ["O", 0.5385, 0.4556, 0.7727], ["N", 0.8382, 0.1602, 0.6478], ["Al", 0.1667, 0.8276, 0.7197], ["O", 0.9994, 0.4864, 0.9623], ["Al", 0.8308, 0.9931, 0.6621], ["O", 0.9962, 0.9065, 0.851], ["O", 0.8806, 0.7, 0.801], ["Sc", 0.0091, 0.6659, 0.9376], ["O", 0.833, 0.6642, 0.9631], ["Sc", 0.1262, 0.5245, 0.8812], ["Sc", 0.3418, 0.8427, 0.9353], ["Al", 0.8612, 0.668, 0.7631], ["O", 0.0306, 0.5136, 0.6449], ["O", 0.1627, 0.7044, 0.9055], ["O", 0.8233, 0.3001, 0.7027], ["O", 0.1658, 0.9833, 0.7024], ["Sc", 0.8953, 0.0231, 0.8361], ["Sc", 0.0293, 0.338, 0.6769], ["Sc", 0.5196, 0.6931, 0.9335], ["O", 0.5435, 0.1721, 0.7693], ["O", 0.3642, 0.7521, 0.8517], ["N", 0.3362, 0.0248, 0.9118], ["N", 0.4742, 0.4944, 0.9577], ["Al", 0.6767, 0.0386, 0.9446], ["O", 0.7643, 0.6047, 0.6969], ["Al", 0.057, 0.0723, 0.7125], ["Sc", 0.3204, 0.3758, 0.9239], ["Sc", 0.794, 0.9535, 0.7581], ["O", 0.3944, 0.5799, 0.7461], ["O", 0.3453, 0.6804, 0.9612], ["O", 0.3199, 0.8854, 0.7435], ["Sc", 0.6803, 0.1997, 0.6681], ["O", 0.6634, 0.8401, 0.6434], ["Al", 0.5692, 0.529, 0.8844], ["O", 0.9695, 0.9712, 0.6426], ["Al", 0.1517, 0.1389, 0.7783], ["O", 0.3285, 0.1651, 0.6456], ["Al", 0.8356, 0.8232, 0.9438], ["N", 0.1485, 0.2679, 0.7032], ["O", 0.0859, 0.7015, 0.8329], ["Al", 0.3744, 0.5864, 0.8503], ["N", 0.6495, 0.32, 0.9609], ["Sc", 0.9231, 0.5264, 0.7154], ["O", 0.0192, 0.7224, 0.7436], ["O", 0.4964, 0.8375, 0.9081], ["Al", 0.6486, 0.5026, 0.6662], ["Al", 0.5014, 0.6821, 0.6595], ["O", 0.5066, 0.0263, 0.6434], ["O", 0.7398, 0.7329, 0.7544], ["Sc", 0.3491, 0.0079, 0.6732], ["Sc", 0.4896, 0.1602, 0.8827], ["O", 0.7617, 0.9078, 0.8038], ["Sc", 0.6714, 0.6903, 0.811], ["N", 0.5086, 0.348, 0.903], ["N", 0.4508, 0.6115, 0.8119], ["N", 0.7016, 0.611, 0.8521], ["Sc", 0.1073, 0.8872, 0.8188], ["N", 0.683, 0.8639, 0.9585], ["O", 0.2913, 0.9913, 0.8487], ["N", 0.3919, 0.5295, 0.8889], ["O", 0.6176, 0.9416, 0.7363], ["N", 0.9839, 0.9874, 0.962], ["Sc", 0.161, 0.8745, 0.8839], ["Sc", 0.3192, 0.322, 0.673], ["Sc", 0.0728, 0.332, 0.8087], ["Sc", 0.8539, 0.5513, 0.8371], ["O", 0.1197, 0.496, 0.7784], ["O", 0.5052, 0.4054, 0.6958], ["Sc", 0.6727, 0.15, 0.7353], ["Al", 0.6363, 0.3666, 0.7771], ["O", 0.8119, 0.6566, 0.643], ["Sc", 0.2282, 0.6507, 0.8106], ["N", 0.6742, 0.1299, 0.9083]]}, "structure_after_r2scan": {"lattice_angstrom": [[9.228, 5.328, 0.0], [-9.228, 5.328, 0.0], [0.0, 0.0, 45.092]], "sites_fractional": [["Si", 0.0044, 0.4996, 0.6088], ["Si", 0.169, 0.8308, 0.6079], ["Si", 0.9971, 0.9932, 0.6073], ["Si", 0.1672, 0.333, 0.608], ["Si", 0.3314, 0.6653, 0.6071], ["Si", 0.3316, 0.1639, 0.609], ["Si", 0.4985, 0.501, 0.6077], ["Si", 0.6667, 0.8333, 0.606], ["Si", 0.5005, 0.0024, 0.6077], ["Si", 0.6672, 0.3373, 0.608], ["Si", 0.8308, 0.6643, 0.6072], ["Si", 0.8359, 0.1646, 0.6098], ["C", 0.1669, 0.6652, 0.5935], ["C", 0.3332, 0.9999, 0.594], ["C", 0.1653, 0.1639, 0.5948], ["C", 0.3323, 0.4996, 0.5935], ["C", 0.4992, 0.8339, 0.594], ["C", 0.4985, 0.3324, 0.5946], ["C", 0.6662, 0.6667, 0.593], ["C", 0.8332, 0.9993, 0.5935], ["C", 0.6695, 0.1695, 0.5952], ["C", 0.8358, 0.4995, 0.5945], ["C", 0.001, 0.8297, 0.594], ["C", 0.9998, 0.3317, 0.5946], ["Si", 0.1665, 0.666, 0.5518], ["Si", 0.3332, 0.0002, 0.5521], ["Si", 0.1665, 0.166, 0.5524], ["Si", 0.3329, 0.4998, 0.5519], ["Si", 0.4995, 0.8333, 0.5519], ["Si", 0.4994, 0.3328, 0.5523], ["Si", 0.6665, 0.6666, 0.5516], ["Si", 0.8333, 0.0002, 0.5518], ["Si", 0.6677, 0.1677, 0.5525], ["Si", 0.8341, 0.4997, 0.5522], ["Si", 0.0002, 0.8324, 0.552], ["Si", 0.9996, 0.3328, 0.5524], ["C", 0.1667, 0.5, 0.5381], ["C", 0.3333, 0.8333, 0.5381], ["C", 0.1667, 1.0, 0.5381], ["C", 0.3333, 0.3333, 0.5381], ["C", 0.5, 0.6667, 0.5381], ["C", 0.5, 0.1667, 0.5381], ["C", 0.6667, 0.5, 0.5381], ["C", 0.8333, 0.8333, 0.5381], ["C", 0.6667, 1.0, 0.5381], ["C", 0.8333, 0.3333, 0.5381], ["C", 0.0, 0.6667, 0.5381], ["C", 0.0, 0.1667, 0.5381], ["Si", 0.1667, 0.5, 0.4961], ["Si", 0.3333, 0.8333, 0.4961], ["Si", 0.1667, 1.0, 0.4961], ["Si", 0.3333, 0.3333, 0.4961], ["Si", 0.5, 0.6667, 0.4961], ["Si", 0.5, 0.1667, 0.4961], ["Si", 0.6667, 0.5, 0.4961], ["Si", 0.8333, 0.8333, 0.4961], ["Si", 0.6667, 1.0, 0.4961], ["Si", 0.8333, 0.3333, 0.4961], ["Si", 0.0, 0.6667, 0.4961], ["Si", 0.0, 0.1667, 0.4961], ["C", 0.1667, 0.6667, 0.4821], ["C", 0.3333, 0.0, 0.4821], ["C", 0.1667, 0.1667, 0.4821], ["C", 0.3333, 0.5, 0.4821], ["C", 0.5, 0.8333, 0.4821], ["C", 0.5, 0.3333, 0.4821], ["C", 0.6667, 0.6667, 0.4821], ["C", 0.8333, 0.0, 0.4821], ["C", 0.6667, 0.1667, 0.4821], ["C", 0.8333, 0.5, 0.4821], ["C", 0.0, 0.8333, 0.4821], ["C", 0.0, 0.3333, 0.4821], ["Si", 0.1667, 0.6667, 0.4402], ["Si", 0.3333, 0.0, 0.4402], ["Si", 0.1667, 0.1667, 0.4402], ["Si", 0.3333, 0.5, 0.4402], ["Si", 0.5, 0.8333, 0.4402], ["Si", 0.5, 0.3333, 0.4402], ["Si", 0.6667, 0.6667, 0.4402], ["Si", 0.8333, 0.0, 0.4402], ["Si", 0.6667, 0.1667, 0.4402], ["Si", 0.8333, 0.5, 0.4402], ["Si", 0.0, 0.8333, 0.4402], ["Si", 0.0, 0.3333, 0.4402], ["C", 1.0, 0.5, 0.4264], ["C", 0.1667, 0.8333, 0.4264], ["C", 0.0, 0.0, 0.4264], ["C", 0.1667, 0.3333, 0.4264], ["C", 0.3333, 0.6667, 0.4264], ["C", 0.3333, 0.1667, 0.4264], ["C", 0.5, 0.5, 0.4264], ["C", 0.6667, 0.8333, 0.4264], ["C", 0.5, 1.0, 0.4264], ["C", 0.6667, 0.3333, 0.4264], ["C", 0.8333, 0.6667, 0.4264], ["C", 0.8333, 0.1667, 0.4264], ["Si", 1.0, 0.5, 0.3844], ["Si", 0.1667, 0.8333, 0.3844], ["Si", 0.0, 0.0, 0.3844], ["Si", 0.1667, 0.3333, 0.3844], ["Si", 0.3333, 0.6667, 0.3844], ["Si", 0.3333, 0.1667, 0.3844], ["Si", 0.5, 0.5, 0.3844], ["Si", 0.6667, 0.8333, 0.3844], ["Si", 0.5, 1.0, 0.3844], ["Si", 0.6667, 0.3333, 0.3844], ["Si", 0.8333, 0.6667, 0.3844], ["Si", 0.8333, 0.1667, 0.3844], ["C", 0.1667, 0.6667, 0.3704], ["C", 0.3333, 0.0, 0.3704], ["C", 0.1667, 0.1667, 0.3704], ["C", 0.3333, 0.5, 0.3704], ["C", 0.5, 0.8333, 0.3704], ["C", 0.5, 0.3333, 0.3704], ["C", 0.6667, 0.6667, 0.3704], ["C", 0.8333, 0.0, 0.3704], ["C", 0.6667, 0.1667, 0.3704], ["C", 0.8333, 0.5, 0.3704], ["C", 0.0, 0.8333, 0.3704], ["C", 0.0, 0.3333, 0.3704], ["H", 0.1667, 0.6667, 0.3467], ["H", 0.3333, 0.0, 0.3467], ["H", 0.1667, 0.1667, 0.3467], ["H", 0.3333, 0.5, 0.3467], ["H", 0.5, 0.8333, 0.3467], ["H", 0.5, 0.3333, 0.3467], ["H", 0.6667, 0.6667, 0.3467], ["H", 0.8333, 0.0, 0.3467], ["H", 0.6667, 0.1667, 0.3467], ["H", 0.8333, 0.5, 0.3467], ["H", 0.0, 0.8333, 0.3467], ["H", 0.0, 0.3333, 0.3467], ["Si", 0.0001, 0.499, 0.0005], ["Si", 0.1654, 0.8318, 0.0003], ["Si", 0.996, 0.9986, 0.9996], ["Si", 0.1674, 0.3334, 0.9999], ["Si", 0.3354, 0.6693, 0.9983], ["Si", 0.3337, 0.1692, 0.0006], ["Si", 0.4929, 0.4978, 0.9975], ["Si", 0.6694, 0.8403, 0.9974], ["Si", 0.5001, 0.0021, 0.9995], ["Si", 0.6643, 0.33, 0.9992], ["Si", 0.8336, 0.6663, 0.0015], ["Si", 0.8343, 0.1683, 0.0015], ["C", 0.1674, 0.6656, 0.0134], ["C", 0.3328, 0.0012, 0.0137], ["C", 0.166, 0.1669, 0.0134], ["C", 0.3315, 0.5013, 0.0131], ["C", 0.5008, 0.8347, 0.0129], ["C", 0.499, 0.3352, 0.0138], ["C", 0.6644, 0.6676, 0.0119], ["C", 0.8325, 0.0016, 0.0143], ["C", 0.6672, 0.1664, 0.0145], ["C", 0.8332, 0.4989, 0.0136], ["C", 0.9992, 0.8326, 0.0146], ["C", 0.0013, 0.334, 0.0141], ["Si", 0.167, 0.6664, 0.0556], ["Si", 0.3333, 0.0003, 0.0556], ["Si", 0.1666, 0.1667, 0.0556], ["Si", 0.3332, 0.5003, 0.0553], ["Si", 0.5006, 0.8337, 0.0551], ["Si", 0.4997, 0.3339, 0.0555], ["Si", 0.6656, 0.6669, 0.0549], ["Si", 0.8325, 0.9997, 0.0558], ["Si", 0.6664, 0.1661, 0.0559], ["Si", 0.8332, 0.4996, 0.0557], ["Si", 0.9999, 0.8332, 0.056], ["Si", 0.0004, 0.3334, 0.056], ["C", 0.1667, 0.5, 0.0697], ["C", 0.3333, 0.8333, 0.0697], ["C", 0.1667, 1.0, 0.0697], ["C", 0.3333, 0.3333, 0.0697], ["C", 0.5, 0.6667, 0.0697], ["C", 0.5, 0.1667, 0.0697], ["C", 0.6667, 0.5, 0.0697], ["C", 0.8333, 0.8333, 0.0697], ["C", 0.6667, 1.0, 0.0697], ["C", 0.8333, 0.3333, 0.0697], ["C", 0.0, 0.6667, 0.0697], ["C", 0.0, 0.1667, 0.0697], ["Si", 0.1667, 0.5, 0.1117], ["Si", 0.3333, 0.8333, 0.1117], ["Si", 0.1667, 1.0, 0.1117], ["Si", 0.3333, 0.3333, 0.1117], ["Si", 0.5, 0.6667, 0.1117], ["Si", 0.5, 0.1667, 0.1117], ["Si", 0.6667, 0.5, 0.1117], ["Si", 0.8333, 0.8333, 0.1117], ["Si", 0.6667, 1.0, 0.1117], ["Si", 0.8333, 0.3333, 0.1117], ["Si", 0.0, 0.6667, 0.1117], ["Si", 0.0, 0.1667, 0.1117], ["C", 0.1667, 0.6667, 0.1257], ["C", 0.3333, 0.0, 0.1257], ["C", 0.1667, 0.1667, 0.1257], ["C", 0.3333, 0.5, 0.1257], ["C", 0.5, 0.8333, 0.1257], ["C", 0.5, 0.3333, 0.1257], ["C", 0.6667, 0.6667, 0.1257], ["C", 0.8333, 0.0, 0.1257], ["C", 0.6667, 0.1667, 0.1257], ["C", 0.8333, 0.5, 0.1257], ["C", 0.0, 0.8333, 0.1257], ["C", 0.0, 0.3333, 0.1257], ["Si", 0.1667, 0.6667, 0.1675], ["Si", 0.3333, 0.0, 0.1675], ["Si", 0.1667, 0.1667, 0.1675], ["Si", 0.3333, 0.5, 0.1675], ["Si", 0.5, 0.8333, 0.1675], ["Si", 0.5, 0.3333, 0.1675], ["Si", 0.6667, 0.6667, 0.1675], ["Si", 0.8333, 0.0, 0.1675], ["Si", 0.6667, 0.1667, 0.1675], ["Si", 0.8333, 0.5, 0.1675], ["Si", 0.0, 0.8333, 0.1675], ["Si", 0.0, 0.3333, 0.1675], ["C", 1.0, 0.5, 0.1814], ["C", 0.1667, 0.8333, 0.1814], ["C", 0.0, 0.0, 0.1814], ["C", 0.1667, 0.3333, 0.1814], ["C", 0.3333, 0.6667, 0.1814], ["C", 0.3333, 0.1667, 0.1814], ["C", 0.5, 0.5, 0.1814], ["C", 0.6667, 0.8333, 0.1814], ["C", 0.5, 1.0, 0.1814], ["C", 0.6667, 0.3333, 0.1814], ["C", 0.8333, 0.6667, 0.1814], ["C", 0.8333, 0.1667, 0.1814], ["Si", 1.0, 0.5, 0.2234], ["Si", 0.1667, 0.8333, 0.2234], ["Si", 0.0, 0.0, 0.2234], ["Si", 0.1667, 0.3333, 0.2234], ["Si", 0.3333, 0.6667, 0.2234], ["Si", 0.3333, 0.1667, 0.2234], ["Si", 0.5, 0.5, 0.2234], ["Si", 0.6667, 0.8333, 0.2234], ["Si", 0.5, 1.0, 0.2234], ["Si", 0.6667, 0.3333, 0.2234], ["Si", 0.8333, 0.6667, 0.2234], ["Si", 0.8333, 0.1667, 0.2234], ["C", 0.1667, 0.6667, 0.2373], ["C", 0.3333, 0.0, 0.2373], ["C", 0.1667, 0.1667, 0.2373], ["C", 0.3333, 0.5, 0.2373], ["C", 0.5, 0.8333, 0.2373], ["C", 0.5, 0.3333, 0.2373], ["C", 0.6667, 0.6667, 0.2373], ["C", 0.8333, 0.0, 0.2373], ["C", 0.6667, 0.1667, 0.2373], ["C", 0.8333, 0.5, 0.2373], ["C", 0.0, 0.8333, 0.2373], ["C", 0.0, 0.3333, 0.2373], ["H", 0.1667, 0.6667, 0.2611], ["H", 0.3333, 0.0, 0.2611], ["H", 0.1667, 0.1667, 0.2611], ["H", 0.3333, 0.5, 0.2611], ["H", 0.5, 0.8333, 0.2611], ["H", 0.5, 0.3333, 0.2611], ["H", 0.6667, 0.6667, 0.2611], ["H", 0.8333, 0.0, 0.2611], ["H", 0.6667, 0.1667, 0.2611], ["H", 0.8333, 0.5, 0.2611], ["H", 0.0, 0.8333, 0.2611], ["H", 0.0, 0.3333, 0.2611], ["Sc", 0.9295, 0.792, 0.6773], ["N", 0.5756, 0.0377, 0.8499], ["N", 0.1648, 0.8246, 0.9622], ["O", 0.7705, 0.4539, 0.7522], ["Sc", 0.4188, 0.761, 0.7246], ["O", 0.0688, 0.11, 0.8121], ["O", 0.3637, 0.8589, 0.8014], ["O", 0.8438, 0.1789, 0.9638], ["O", 0.7699, 0.9335, 0.8738], ["O", 0.8987, 0.4449, 0.8707], ["Sc", 0.6472, 0.4807, 0.9412], ["Al", 0.3986, 0.8928, 0.8396], ["N", 0.043, 0.346, 0.907], ["N", 0.9888, 0.8323, 0.9137], ["Sc", 0.1542, 0.9947, 0.9424], ["N", 0.8704, 0.9362, 0.698], ["Al", 0.3681, 0.9784, 0.7741], ["O", 0.1742, 0.3361, 0.6443], ["Al", 0.1653, 0.6557, 0.669], ["N", 0.5068, 0.0131, 0.9611], ["O", 0.1811, 0.8238, 0.6441], ["O", 0.8785, 0.1865, 0.8347], ["O", 0.2367, 0.3046, 0.774], ["Al", 0.3952, 0.4719, 0.7814], ["O", 0.2286, 0.0103, 0.7841], ["Al", 0.4923, 0.1709, 0.9435], ["O", 0.6673, 0.3518, 0.6456], ["O", 0.528, 0.0988, 0.6998], ["O", 0.7977, 0.1347, 0.771], ["O", 0.3353, 0.1695, 0.9628], ["Sc", 0.5836, 0.57, 0.7234], ["O", 0.5156, 0.6832, 0.6967], ["Al", 0.6203, 0.9584, 0.8829], ["O", 0.3031, 0.8032, 0.692], ["Sc", 0.8229, 0.7747, 0.8813], ["Sc", 0.1763, 0.4139, 0.7371], ["O", 0.1573, 0.3324, 0.9628], ["O", 0.0363, 0.6895, 0.6896], ["N", 0.1669, 0.4487, 0.8396], ["Sc", 0.7008, 0.1408, 0.8111], ["O", 0.015, 0.0352, 0.7517], ["N", 0.5007, 0.5121, 0.6457], ["N", 0.1224, 0.5115, 0.7039], ["Al", 0.0038, 0.3321, 0.9462], ["O", 0.7205, 0.3417, 0.8114], ["O", 0.3369, 0.6677, 0.6444], ["Sc", 0.8628, 0.2467, 0.8813], ["N", 0.6871, 0.6626, 0.9147], ["O", 0.5441, 0.4442, 0.7787], ["N", 0.8372, 0.1522, 0.6485], ["Al", 0.1611, 0.8102, 0.7198], ["O", 0.0001, 0.487, 0.9631], ["Al", 0.8297, 0.9839, 0.6622], ["O", 0.9925, 0.8809, 0.8513], ["O", 0.8724, 0.6764, 0.8009], ["Sc", 0.0099, 0.6643, 0.9382], ["O", 0.835, 0.6639, 0.9638], ["Sc", 0.1199, 0.5268, 0.8789], ["Sc", 0.344, 0.8416, 0.935], ["Al", 0.8536, 0.6456, 0.7629], ["O", 0.029, 0.5057, 0.6452], ["O", 0.1575, 0.7017, 0.9056], ["O", 0.8211, 0.286, 0.7033], ["O", 0.1591, 0.9665, 0.7031], ["Sc", 0.8895, 0.9972, 0.8352], ["Sc", 0.0273, 0.3263, 0.6767], ["Sc", 0.5179, 0.6865, 0.9329], ["O", 0.5394, 0.1493, 0.7703], ["O", 0.3427, 0.7186, 0.8534], ["N", 0.3341, 0.0207, 0.9115], ["N", 0.4742, 0.4915, 0.9589], ["Al", 0.6796, 0.0378, 0.9447], ["O", 0.7628, 0.5943, 0.6971], ["Al", 0.0533, 0.0582, 0.7127], ["Sc", 0.317, 0.3667, 0.9264], ["Sc", 0.7895, 0.9325, 0.7577], ["O", 0.3952, 0.5616, 0.7466], ["O", 0.3476, 0.681, 0.9615], ["O", 0.3111, 0.8616, 0.7443], ["Sc", 0.6771, 0.1894, 0.6684], ["O", 0.6615, 0.8336, 0.6438], ["Al", 0.5674, 0.5078, 0.8855], ["O", 0.9696, 0.9657, 0.6431], ["Al", 0.1503, 0.1169, 0.7784], ["O", 0.328, 0.158, 0.6461], ["Al", 0.8383, 0.823, 0.9436], ["N", 0.1468, 0.2545, 0.7034], ["O", 0.0786, 0.6704, 0.8315], ["Al", 0.3642, 0.5576, 0.8513], ["N", 0.6529, 0.3202, 0.9622], ["Sc", 0.9181, 0.5107, 0.7152], ["O", 0.0134, 0.7021, 0.7439], ["O", 0.4931, 0.8288, 0.9076], ["Al", 0.6488, 0.4953, 0.6658], ["Al", 0.4994, 0.6753, 0.659], ["O", 0.5042, 0.0177, 0.644], ["O", 0.7349, 0.7126, 0.7539], ["Sc", 0.3458, 0.9961, 0.6733], ["Sc", 0.4914, 0.1455, 0.8824], ["O", 0.7545, 0.8809, 0.8035], ["Sc", 0.6592, 0.6599, 0.8108], ["N", 0.5147, 0.3302, 0.9066], ["N", 0.4399, 0.59, 0.813], ["N", 0.6961, 0.5883, 0.8529], ["Sc", 0.1006, 0.8583, 0.8183], ["N", 0.6836, 0.8608, 0.9583], ["O", 0.2821, 0.9635, 0.848], ["N", 0.3929, 0.5089, 0.8899], ["O", 0.6095, 0.9216, 0.7376], ["N", 0.9859, 0.9845, 0.9626], ["Sc", 0.1559, 0.8714, 0.8843], ["Sc", 0.3186, 0.3144, 0.6725], ["Sc", 0.0644, 0.305, 0.8083], ["Sc", 0.848, 0.529, 0.8361], ["O", 0.1168, 0.4694, 0.7782], ["O", 0.5043, 0.3955, 0.6958], ["Sc", 0.6705, 0.1324, 0.7356], ["Al", 0.6331, 0.3452, 0.7782], ["O", 0.8105, 0.6501, 0.6433], ["Sc", 0.226, 0.6239, 0.8096], ["N", 0.6817, 0.1207, 0.9074]]}, "definitions": "The barrier for holes is the channel's valence edge less the insulator's, and that for electrons is the insulator's conduction edge less the channel's. By our own rule, the glass's valence edge passes over one filled level for every 20 anions, which in oxides usually puts it 0.2 to 0.7 eV under the highest, and with nitrogen can put it further. Its conduction edge passes over up to as many empty levels that are spread over fewer than ten atoms.", "run_times": ["r²SCAN and HSE06 on the channel's crystal (8 atoms): 8 s on 16 vCPUs (Intel Xeon).", "melt, quench and vibrations of the glass with PET-MAD, 6 runs (115 atoms): 2,372 to 2,706 s each on 4 vCPUs (AMD EPYC).", "r²SCAN relaxation of the glass in the DFT code, 6 runs (115 atoms): 135 to 546 s each on 16 vCPUs (AMD EPYC, Intel Xeon).", "levels of the glass in the DFT code, once with HSE06 and twice with dielectric-dependent PBE0, 6 runs (115 atoms): 209 to 285 s each on 16 vCPUs (AMD EPYC).", "melt and quench of the insulator on the channel with PET-MAD, 10 runs (289 atoms): 1,029 to 3,092 s each on 16 vCPUs (AMD EPYC, Intel Xeon).", "r²SCAN relaxation of the stack in the DFT code, 10 runs (385 atoms): 173 to 408 s each on 16 vCPUs (AMD EPYC, Intel Xeon)."]}